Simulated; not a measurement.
{"formula": "CrFe2Ni", "space_group": "Cmm2", "property": "orbital make-up of the electronic states", "method": {"name": "r²SCAN, with Löwdin's projections of the states", "program": "our DFT code", "known_error": "In our tests on 61 crystals, our DFT code and VASP agreed within 0.05 eV on a centre and 1 point on a share nine times in ten, but another choice of orbitals often changes a share by 10 to 60% of itself, and typically moves a centre by 0.1 eV, or by 0.3 for an early metal's d and 0.7 for a metal's p."}, "notes": ["Our DFT code projects the states on free atoms' orbitals, made orthogonal by Löwdin's method, and our own script averages over energy, so counts and shares are approximate.", "A shell's centre is the mean energy of the middle 80% of its filled states, over all its element's atoms, and its marks are the means around their 10% and 90% points. Its count includes its share of the bonds, so a formally empty shell has one too.", "Energies are from the Fermi level, and states are counted down to −12 eV, or −17 for Cr 3d. A shell may have gaps between its marks, so its centre is a mean and needn't be a level. Weight in a distant band can pull a mark far out, and the centre too.", "Densities of states are of both spins, and are converged to about 5%, except beside narrow peaks and in dips. Those at the Fermi level are averaged over about 0.1 eV, so beside a steep edge they take in its tail.", "The rest of the states lies in shells that aren't named, such as most elements' outer s, or in no orbital, as between the atoms. Most metals' empty p shells aren't projected on, so their neighbours' counts and shares take in part of that weight.", "The remaining notes are on the crystal's structure and ground state.", "r²SCAN puts the magnetic metals Cr, Fe and Co too low in energy beside many of their compounds, so one that has been made can seem unstable, most of all where that element is among its competing phases.", "r²SCAN can give a metal moments that are too large, or that the real one lacks, and can choose the wrong order."], "caution": "The crystal's structure or ground state is in some doubt; see the notes after the results.", "structure": {"cell": {"a": 3.014, "b": 3.829, "c": 7.829}, "sites": [["Cr", "2a", 0, 0, 0], ["Fe", "2a", 0, 0, 0.488], ["Fe", "2b", 0, 0.5, 0.743], ["Ni", "2b", 0, 0.5, 0.2421]], "relaxed_in": "r²SCAN", "starting_structure": "a calculated one from the Alexandria database"}, "values": {"filled_shells": {"Cr 3d": {"electrons_per_atom": 5.2, "centre_eV": -2.24, "lower_mark_eV": -4.3, "upper_mark_eV": -0.5}, "Fe 3d": {"electrons_per_atom": 6.7, "centre_eV": -2.65, "lower_mark_eV": -4.7, "upper_mark_eV": -0.9}, "Ni 3d": {"electrons_per_atom": 8.8, "centre_eV": -2.28, "lower_mark_eV": -4.1, "upper_mark_eV": -0.7}}, "states_at_the_fermi_level_per_eV_per_atom": 0.74, "mean_states_per_eV_per_atom_in_ranges_from_the_fermi_level": {"−1.5 to 0 eV": 1.35, "−0.3 to 0 eV": 0.89, "0 to 0.3 eV": 0.68, "0 to 1.5 eV": 0.92}, "shares_at_the_fermi_level_percent": {"Cr 3d": 37, "Fe 3d": 31, "Ni 3d": 22, "the rest": 10}, "states_at_the_fermi_level_per_eV_per_atom_of_its_element": {"Cr 3d": 1.1, "Fe 3d": 0.46, "Ni 3d": 0.67}}, "ground_state": {"method": "r²SCAN", "program": "our DFT code", "energy_above_hull_meV_per_atom": 189, "magnetic_order": "ferrimagnetic"}, "notes_on_the_results": {"notes": ["Within 1.5 eV of the Fermi level the density of states, per eV and atom and averaged over about 0.1 eV, is highest (1.85) at −1.20 eV. Within 1.5 eV of the Fermi level it is lowest (0.68) at +0.25 eV.", "The remaining notes are on the crystal's structure and ground state.", "Another structure of this formula, one from Alexandria in space group I4/mmm, lies 99 meV per atom below the crystal."]}, "run_times": {"this_property": ["Our DFT code, r²SCAN single point with density of states (4 atoms, 1,125 k-points, 7,056-point k-mesh for the density of states, spin-polarised): 42 s on 16 vCPUs (Intel Xeon)."]}}